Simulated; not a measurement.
{"formula": "La3Ag4Si4", "space_group": "Immm", "property": "plasma frequency and Fermi velocity", "method": {"name": "r²SCAN", "program": "The DFT code and BoltzTraP2 26.3.1", "known_error": "In our tests on 28 metals, its plasma frequencies missed the measured ones by 13% in the median and were mostly too high, most of all in the magnets Fe and FeSn, at 1.7 and 2.6 times the measured."}, "notes": ["BoltzTraP2 interpolated the bands from 1056 irreducible k-points. The sums over the Fermi surface are at 300 K, without spin–orbit coupling. The plasma frequency is Drude's, unscreened. All electrons are taken to have one mean free path λ, which isn't calculated. Correlations that make electrons heavier are left out."], "values": {"plasma_frequency_eV": 2.84, "rms_fermi_velocity_1e5_m_per_s": 3.95, "resistivity_times_mean_free_path_1e-16_ohm_m2": 26.5, "lowest_plasma_frequency_eV": 2.16, "highest_plasma_frequency_eV": 3.15, "resistivity_times_mean_free_path_along_best_axis_1e-16_ohm_m2": 21.7, "resistivity_times_mean_free_path_along_worst_axis_1e-16_ohm_m2": 41.5}, "structure": {"cell": {"a": 4.323, "b": 4.347, "c": 25.728}, "sites": [["La", "2a", 0, 0, 0], ["La", "4j", 0.5, 0, 0.3507], ["Ag", "4i", 0, 0, 0.2501], ["Ag", "4j", 0.5, 0, 0.0948], ["Si", "4i", 0, 0, 0.4537], ["Si", "4j", 0.5, 0, 0.1916]], "relaxed_in": "r²SCAN", "starting_structure": "a calculated one, made by putting other elements into a structure from the Materials Project or the Crystallography Open Database and relaxing it with the learned potential PET-OMat"}, "ground_state": {"method": "r²SCAN", "program": "dft", "energy_above_hull_meV_per_atom": 29, "magnetic_order": "none"}, "notes_on_the_results": {"notes": ["The plasma frequency is 3.15 eV along b, 3.09 along a and 2.16 along c, with a root mean square of 2.84. On their own k-mesh, these sums have 0.43 states per eV and atom at the Fermi level.", "The resistivity times λ is 21.7 × 10⁻¹⁶ Ω m² along a, 23.2 along b and 41.5 along c, with a harmonic mean of 26.5."]}, "run_times": {"this_property": ["r²SCAN single point with band energies, 7 runs (11 atoms, 200 k-points): from 12 s (bands at 75 k-points) to 37 s (bands at 1,056 k-points) on 16 vCPUs (AMD EPYC), summing to 2.6 min.", "BoltzTraP2, band interpolation and Boltzmann transport, 4 runs (11 atoms, 7 bands): from 3 s (75 irreducible k-points) to 7 s (1,056 irreducible k-points) on 4 vCPUs (AMD EPYC), summing to 17 s.", "Together these used 43 vCPU-minutes."]}}